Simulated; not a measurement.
{"formula": "BaSi2B2O8", "space_group": "Pnma", "property": "dielectric response", "method": {"name": "r²SCAN perturbation theory, at 0 K", "program": "dft", "known_error": "In our tests against measurements, in r²SCAN, electronic permittivities of main-group and closed-shell compounds were typically 4% too high (65 crystals), and static ones under 20 were 4% off (85, mostly measured at room temperature)."}, "notes": ["The indices and the reflectance, at normal incidence, hold well below the gap and above the vibrations, and the polarisability is by Clausius and Mossotti's relation. A single permittivity is a mean over directions, and the single index and the reflectance follow from the mean electronic permittivity. The principal indices are listed lowest first, and the birefringence is their spread.", "Tensors have x along a and y in the plane of a and b, and a Born tensor is that of the atom at its site's listed position, with a row for each direction of the field. An element's sites are numbered in the structure's order.", "The listed frequencies are harmonic, at Γ and transverse, with each degenerate set given once. Stability away from Γ wasn't calculated.", "The remaining notes are on the crystal's structure and ground state.", "The gap in r²SCAN is typically 20 to 30% too narrow, by our tests."], "structure": {"cell": {"a": 8.162, "b": 8.205, "c": 9.065}, "sites": [["Ba", "4c", 0.1118, 0.25, 0.0825], ["Si", "8d", 0.0739, 0.0668, 0.6891], ["B", "8d", 0.2278, 0.0868, 0.4106], ["O", "4c", 0.2887, 0.25, 0.3782], ["O", "4c", 0.4973, 0.25, 0.8113], ["O", "8d", 0.0692, 0.0649, 0.3387], ["O", "8d", 0.1475, 0.0305, 0.8524], ["O", "8d", 0.2199, 0.0487, 0.5692]], "relaxed_in": "r²SCAN", "starting_structure": "a measured one from the Crystallography Open Database"}, "values": {"static_permittivity": 7.1, "electronic_permittivity": 2.74, "ionic_permittivity": 4.35, "refractive_index": 1.66, "principal_refractive_indices": [1.649, 1.66, 1.66], "birefringence": 0.011, "reflectance_below_the_gap": 0.061, "electronic_polarisability_Å3_per_formula_unit": 13.3, "static_permittivity_tensor": [[7.02, 0, 0], [0, 7.05, 0], [0, 0, 7.22]], "electronic_permittivity_tensor": [[2.72, 0, 0], [0, 2.75, 0], [0, 0, 2.76]], "born_charges_e": [{"site": "Ba", "mean": 2.7, "tensor": [[2.55, 0, -0.18], [0, 2.81, 0], [-0.15, 0, 2.74]]}, {"site": "Si", "mean": 3.27, "tensor": [[3.19, 0.31, 0.09], [-0.07, 3.32, -0.1], [-0.13, -0.05, 3.31]]}, {"site": "B", "mean": 2.62, "tensor": [[2.65, 0, -0.06], [0.16, 2.57, -0.08], [-0.05, -0.01, 2.64]]}, {"site": "O1", "mean": -1.87, "tensor": [[-1.68, 0, -0.02], [0, -2.67, 0], [0.01, 0, -1.24]]}, {"site": "O2", "mean": -1.74, "tensor": [[-1.25, 0, 0.01], [0, -2.82, 0], [-0.05, 0, -1.15]]}, {"site": "O3", "mean": -1.82, "tensor": [[-2.38, -0.66, -0.45], [-0.59, -1.52, 0.04], [-0.41, -0.01, -1.57]]}, {"site": "O4", "mean": -1.82, "tensor": [[-1.7, 0.44, -0.5], [0.4, -1.68, 0.26], [-0.47, 0.21, -2.09]]}, {"site": "O5", "mean": -1.8, "tensor": [[-1.57, 0.18, 0.42], [0.17, -1.35, 0.19], [0.49, 0.19, -2.47]]}], "infrared_active_frequencies_cm-1": [87, 90, 100, 122, 123, 135, 169, 170, 204, 243, 244, 271, 278, 282, 305, 334, 337, 356, 367, 387, 418, 418, 428, 439, 449, 463, 469, 516, 527, 533, 582, 586, 594, 621, 629, 672, 706, 735, 818, 862, 865, 901, 919, 928, 939, 944, 959, 964, 1004, 1014, 1015, 1094, 1122, 1123, 1127, 1149, 1152], "permittivity_that_each_adds": [0.08, 0.19, 0.29, 0.62, 0.61, 0.45, 0.01, 0.01, 0.07, 0.0, 0.01, 0.0, 0.0, 0.01, 0.03, 0.0, 0.01, 0.01, 0.0, 0.01, 0.16, 0.01, 0.19, 0.0, 0.03, 0.04, 0.01, 0.02, 0.01, 0.0, 0.07, 0.0, 0.06, 0.12, 0.0, 0.07, 0.01, 0.02, 0.0, 0.0, 0.09, 0.06, 0.08, 0.25, 0.16, 0.14, 0.03, 0.06, 0.03, 0.1, 0.0, 0.03, 0.01, 0.0, 0.02, 0.01, 0.03], "other_optical_frequencies_cm-1": [75, 82, 91, 94, 94, 97, 109, 121, 136, 137, 145, 154, 161, 181, 186, 195, 197, 198, 200, 208, 214, 240, 250, 253, 283, 297, 306, 306, 307, 312, 314, 329, 337, 365, 392, 400, 406, 414, 415, 422, 424, 446, 452, 461, 464, 508, 527, 528, 542, 547, 556, 569, 572, 579, 584, 589, 607, 608, 666, 713, 715, 720, 762, 769, 844, 862, 876, 882, 891, 904, 917, 921, 921, 933, 943, 949, 954, 954, 957, 975, 980, 986, 1002, 1008, 1013, 1016, 1016, 1063, 1084, 1090, 1102, 1123, 1126, 1132, 1141, 1164], "highest_polar_longitudinal_frequency_cm-1": 1218}, "measured": ["Measured: refractive index 1.649 (at 589 nm, least principal value).", "Measured: refractive index 1.656 (at 589 nm, greatest principal value).", "Measured: refractive index 1.656 (at 589 nm, middle principal value)."], "ground_state": {"method": "r²SCAN", "program": "dft", "energy_above_hull_meV_per_atom": 0, "magnetic_order": "none"}, "notes_on_the_results": {"notes": ["Of the 4.35 that the ions add to the mean permittivity, 0.62 comes from the vibration at 122 cm⁻¹ (kinetic energy 68% Ba and 22% O), 0.61 from that at 123 cm⁻¹ (55% Ba, 30% O and 11% Si) and 0.45 from that at 135 cm⁻¹ (50% Ba, 32% O and 14% Si). The lowest vibration that adds 0.1 or more is at 90 cm⁻¹ (82% Ba and 14% O), and adds 0.19. The polar vibrations' mean frequency, weighted by what each adds and taken over inverse squares, is 160 cm⁻¹. That leaves out those under 90 cm⁻¹, which together add only 0.08.", "The lowest optical vibration's kinetic energy is 89% Ba, and the highest one's 62% O and 28% B.", "The structure's symmetry forbids piezoelectricity."]}, "run_times": {"this_property": ["r²SCAN DFPT Γ-point phonons, permittivity and Born charges with their ground state (52 atoms, 3×3×3 k-mesh, further k-points of its own for the field's response): 3.5 min on 16 vCPUs (AMD EPYC)."]}}